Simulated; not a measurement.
{"formula": "Tb(IO3)3", "space_group": "P2_1/c", "property": "refractive index and optical absorption", "method": {"name": "r²SCAN by independent particles, moved to HSE06's gap, without excitons, local fields, phonons or spin–orbit coupling", "program": "our DFT code", "known_error": "We have no test with 4f electrons held in the core, and in our tests on 54 other crystals with direct gaps over 1.2 eV, it missed the refractive index measured below the gap by 3% on average."}, "notes": ["Local fields, which are strong in a molecule or a molecular ion, would lower the index most along its bonds, and can halve the birefringence. If p, d or f levels of I form a band edge, spin–orbit coupling mixes them, which can brighten a weak or forbidden transition, though not one that parity forbids, and can shrink the spread between polarisations. The 4f electrons of Tb are held in the core, so every transition from or to them is missing, and the real crystal can absorb light below these onsets.", "The remaining notes are on the crystal's structure and ground state.", "Tb is calculated as trivalent, with its 4f electrons held in the core, so their moment and levels are left out. Its PAW file is pslibrary's, regenerated with an added f projector that was set by agreement with VASP.", "Tb's filled 4f level can really lie above the anions' bands, and narrow the gap greatly.", "The gap in r²SCAN is usually too narrow, unless a real 4f level lies inside it.", "The ground state's values with spin–orbit coupling are our DFT code's without it, plus the changes that VASP finds in r²SCAN, since our DFT code can't add it with our PAW files that hold 4f electrons in the core."], "caution": "Some of these results are doubtful; see the notes after them.", "values": {"refractive_index_at_long_wavelengths": 2.01, "electronic_permittivity": 4.02, "refractive_index_at_589_nm": 2.06, "refractive_index_at_589_nm_by_polarisation": {"along b": 2.0, "at 7° from c": 2.04, "nearly perpendicular to the bc plane": 2.12}, "birefringence_at_long_wavelengths": 0.1, "birefringence_at_589_nm": 0.111, "abbe_number": 28, "onset_of_direct_absorption_at_1_per_μm_eV": 5.09, "onset_above_band_gap_eV": 0.08, "onset_of_direct_absorption_at_10_per_μm_eV": 5.22, "direct_absorption_at_589_nm_per_μm": 0, "efficiency_of_an_ideal_solar_cell_0.5_μm_thick_by_direct_absorption_percent": 0.0}, "structure": {"cell": {"a": 8.739, "b": 6.019, "c": 16.55, "beta": 114.61}, "sites": [["Tb", "4e", 0.1462, 0.2118, 0.1029], ["I", "4e", 0.0757, 0.185, 0.3563], ["I", "4e", 0.3564, 0.6478, 0.5213], ["I", "4e", 0.4185, 0.5985, 0.8012], ["O", "4e", 0.0569, 0.0583, 0.6882], ["O", "4e", 0.0915, 0.6083, 0.6691], ["O", "4e", 0.1184, 0.1222, 0.4704], ["O", "4e", 0.1288, 0.6211, 0.4892], ["O", "4e", 0.3432, 0.5877, 0.8883], ["O", "4e", 0.3423, 0.1746, 0.2557], ["O", "4e", 0.354, 0.0694, 0.9423], ["O", "4e", 0.3635, 0.0121, 0.6363], ["O", "4e", 0.3954, 0.0257, 0.1183]], "relaxed_in": "r²SCAN", "starting_structure": "a calculated one from the Materials Project"}, "ground_state": {"method": "r²SCAN", "program": "our DFT code", "energy_above_hull_meV_per_atom": 0, "magnetic_order_without_4f_moments": "none"}, "notes_on_the_results": {"notes": ["Every transition is moved up by 0.98 eV, which makes the least direct gap 5.06 eV, as in HSE06. The band gap in HSE06 is 5.01 eV, and without phonons nothing is absorbed between the two.", "The transition across r²SCAN's least direct gap, at Γ, is weak: its Kane energy 2|p|²/m is 0.96 eV, as a mean over polarisations. The first transition at that point whose mean Kane energy is 1 eV or more lies 0.20 eV higher.", "Some polarisation reaches 1 per μm at 5.06 eV, and at 5.20 eV all of them do, a spread of 0.14 eV. The first polarisation lies at 18° from c and the last along b, 90° apart.", "Up to 12 eV, the mean ε₂, smoothed by 0.1 eV, has a peak of 5.4 at 6.1 eV.", "Spin–orbit coupling, which is left out, narrows the least direct gap by an estimated 0.09 eV, and may move the onsets by as much.", "The onsets share the error of HSE06's gap. In our tests on crystals other than halides to which it gave 4 to 6 eV, HSE06 missed 14 measured band gaps by 0.4 eV on average, nearly always too narrow, and 28 edges of absorption by as much, either way."]}, "run_times": {"this_property": ["Our DFT code, HSE06 single point with band energies (52 atoms, 9 k-points, bands at 8 k-points): 8.4 min on 32 vCPUs (AMD EPYC).", "Our DFT code, r²SCAN single point with independent-particle optics (52 atoms, 24 k-points, 12-point k-mesh for the optics, 416 bands, k·p interpolation between the k-points): 91 s on 16 vCPUs (AMD EPYC).", "Our DFT code, r²SCAN single point with independent-particle optics (52 atoms, 24 k-points, 1 k-point for the optics, 112 empty bands): 41 s on 16 vCPUs (AMD EPYC).", "Together these used 5.1 vCPU-hours."]}}